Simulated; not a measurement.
{"formula": "La2PdN2", "space_group": "I4/mmm", "property": "refractive index and optical absorption", "method": {"name": "r²SCAN by independent particles, moved to HSE06's gap, without excitons, local fields, phonons or spin–orbit coupling", "program": "dft", "known_error": "In our tests on 54 crystals with direct gaps over 1.2 eV, it missed the refractive index measured below the gap by 3% on average, while Abbe numbers were about a quarter too high, and absorption near the edge was often only half the measured."}, "notes": ["r²SCAN misplaces the f levels of La, so the transitions from or to them are unreliable.", "The onsets share the error of HSE06's gap. In our tests on nine compounds of Pd, Pt or Ir without moments, none an oxide, fluoride or chloride, HSE06 missed the measured gap by 0.3 eV on average, either way.", "Coordinates of k are in the reciprocal axes of the conventional cell."], "caution": "The crystal's structure or ground state is in some doubt; see the notes after the results.", "structure": {"cell": {"a": 3.729, "c": 12.872}, "sites": [["La", "4e", 0, 0, 0.3495], ["Pd", "2a", 0, 0, 0], ["N", "4e", 0, 0, 0.1652]], "relaxed_in": "r²SCAN", "starting_structure": "a calculated one from the Alexandria database"}, "values": {"refractive_index_at_long_wavelengths": 3.79, "electronic_permittivity": 14.4, "refractive_index_at_589_nm": 3.34, "refractive_index_at_589_nm_by_polarisation": {"across c": 3.36, "along c": 3.29}, "birefringence_at_long_wavelengths": 0.789, "birefringence_at_589_nm": 0.064, "abbe_number": null, "onset_of_direct_absorption_at_1_per_μm_eV": 0.66, "onset_above_band_gap_eV": 0.0, "onset_of_direct_absorption_at_10_per_μm_eV": 1.22, "direct_absorption_at_589_nm_per_μm": 28, "efficiency_of_an_ideal_solar_cell_0.5_μm_thick_by_direct_absorption_percent": 21.4}, "ground_state": {"method": "r²SCAN", "program": "dft", "energy_above_hull_meV_per_atom": 0, "magnetic_order": "none"}, "notes_on_the_results": {"notes": ["Every transition is moved up by 0.30 eV, which makes the least direct gap 0.65 eV, as in HSE06. That is also its band gap.", "The transition across r²SCAN's least direct gap, at the zone-boundary point k = (0.5, 0.5, 0), is weak: its Kane energy 2|p|²/m is 0.76 eV, as a mean over polarisations (0.00 across c and 2.3 along c). The first transition at that point whose mean Kane energy is 1 eV or more lies 1.11 eV higher.", "Some polarisation reaches 1 per μm at 0.65 eV, and at 0.99 eV all of them do, a spread of 0.33 eV. By axis, it is first reached at 0.99 eV across c and 0.65 eV along c.", "Up to 8 eV, the mean ε₂, smoothed by 0.1 eV, has 5 peaks, of which the lowest in energy and the most prominent are 9.9 at 1.8 eV, 10 at 2.8 eV, 9.4 at 4.1 eV and 8.0 at 7.6 eV.", "Light of 589 nm lies above the direct gap, so the index there is the real part of a complex one, which we haven't tested and which can change fast with the wavelength. The mean index doesn't rise from 656 nm to 486, where it is 3.44 and 3.24, so it has no Abbe number.", "Sunlight (AM1.5G) offers 61.1 mA/cm² above the band gap of 0.65 eV, of which a film 500 nm thick on a mirror, with no reflection at its front, absorbs 60.9. With only the radiative loss of a perfect absorber with that gap, a film's efficiency would be 21.4%.", "The remaining notes are on the crystal's structure and ground state.", "In r²SCAN, a gap as narrow as this crystal's is often half the real one, or less."]}, "run_times": {"this_property": ["HSE06 single point with band energies (5 atoms, 147 k-points, bands at 5 k-points): 12 s on 16 vCPUs (AMD EPYC).", "HSE06 single point (5 atoms, 147 k-points): 9 s on 16 vCPUs (AMD EPYC).", "r²SCAN single point with independent-particle optics (5 atoms, 400 k-points, 200-point k-mesh for the optics, 73 bands, k·p interpolation between the k-points): 31 s on 4 vCPUs (AMD EPYC).", "r²SCAN single point with independent-particle optics (5 atoms, 400 k-points, 1 k-point for the optics, 36 empty bands): 10 s on 4 vCPUs (AMD EPYC).", "Together these used 8.3 vCPU-minutes."]}}